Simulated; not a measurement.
{"formula": "La2Pt4Ga3As", "space_group": "P-4m2", "property": "optical response and colour of a metal", "method": {"name": "r²SCAN", "program": "dft", "known_error": "In our tests on 21 metals, its reflectance near 633 nm missed the measured one by 4 percentage points in the median, but by 19 to 28 in copper, TiN and AuAl₂, and in an earlier test by 38 in VN."}, "notes": ["The spectrum is that of independent particles, without local fields or spin–orbit coupling. The free electrons' damping isn't calculated, but taken as 0.1 eV. The transitions between bands are smeared by 0.1 eV, and their lifetimes, which would smooth peaks and dips, are left out.", "A reflectance is a flat surface's at normal incidence, and the colour is that of its mirror reflection in daylight. They and ε are means over polarisations. The film is free-standing and has that mean ε, and the sunlight is AM1.5G. The sphere is far smaller than the wavelength, and a value for a range is a mean over photon energy.", "r²SCAN misplaces the f levels of La, so the transitions from or to them are unreliable.", "The lowest plasmon is taken as the first energy at which ε₁ rises through zero with an ε₂ under 2, or under 5 if that zero is sharp. The strongest peak of energy loss can lie far higher. Over 8 eV ε₁ often grazes zero, so the plasmon can be many eV wide, and another zero could have counted. Its energy hasn't been tested against measurement."], "values": {"unscreened_plasma_energy_of_free_electrons_eV": 4.06, "least_unscreened_plasma_energy_over_polarisations_eV": 1.75, "polarisation_of_plasmon_and_onset": "across c", "lowest_plasmon_eV": 12.67, "interband_onset_eV": null, "reflectance_percent": {"450 nm": 43, "550 nm": 54, "633 nm": 53, "650 nm": 56}, "permittivity_at_633_nm": {"ε1": -3.6, "ε2": 13}, "interband_ε2": {"0.5 eV": 84, "0.75 eV": 51, "1 eV": 40, "1.25 eV": 27, "1.5 eV": 20, "2 eV": 13, "3 eV": 7.6, "5 eV": 8.4}, "plasmonic_quality_−ε1/ε2_at_633_nm": 0.28, "colour_CIELAB": {"L*": 77, "a*": -4, "b*": 9, "C*": 9}, "sunlight_absorbed_by_an_opaque_piece_percent": 40, "daylight_through_a_10_nm_film_percent": 32, "width_of_hyperbolic_range_eV": 0.0, "absorption_of_a_small_sphere_in_water_um2_per_um3": {"400 to 700 nm": 23, "700 to 1350 nm": 5.5}, "mean_interband_ε2_from_800_to_2500_nm": 40}, "structure": {"cell": {"a": 4.438, "c": 9.96}, "sites": [["La", "2g", 0, 0.5, 0.2529], ["Pt", "1a", 0, 0, 0], ["Pt", "1b", 0.5, 0.5, 0], ["Pt", "2g", 0, 0.5, 0.6249], ["Ga", "1c", 0.5, 0.5, 0.5], ["Ga", "2g", 0, 0.5, 0.8759], ["As", "1d", 0, 0, 0.5]], "relaxed_in": "r²SCAN", "starting_structure": "a calculated one from the Alexandria database"}, "ground_state": {"method": "r²SCAN", "program": "dft", "energy_above_hull_meV_per_atom": 55, "magnetic_order": "none"}, "notes_on_the_results": {"notes": ["The free electrons' plasma energy is 4.06 eV (4.8 across c and 1.8 along c). The plasmon is given for light polarised across c, where the crystal conducts best. That polarisation's ε₁ first rises through zero at 3.18 eV, but with an ε₂ of 7.6 that is too damped to count as a plasmon. The lowest zero that is sharp, or has little loss, is the plasmon at 12.67 eV.", "Up to 8 eV, the mean ε₂ of the transitions between bands has a local peak of 9.6 at 3.6 eV. For light polarised across c, the ε₂ of the transitions between bands is already over 1 at 0.3 eV, the lowest energy that is looked at, so no onset is given. A clear window, in which it stays under 1 just above the plasmon, is looked for only where the plasmon lies under 5 eV.", "At 633 nm, depending on the polarisation, it reflects 52% across c and 55% along c, a contrast of 3 points.", "The absorption of a small sphere of it in water has no strong, clear peak between 0.5 and 5 eV, but rises to 53 μm² per μm³ by 5 eV. The sphere's plasmon needs ε₁ near −3.5 and a small ε₂.", "From 5.49 eV to 6.29 eV, ε₁ is negative for one polarisation and positive for another, and that is the widest of several such stretches. But to count as hyperbolic it has to be larger in size than ε₂ in both, and no such range is 0.05 eV wide. Within that stretch it comes nearest at 5.64 eV, where ε is 1.3 + 7.0i across c and −2.1 + 9.7i along c."]}, "run_times": {"this_property": ["r²SCAN single point with independent-particle optics (10 atoms, 294 k-points, 147-point k-mesh for the optics, 179 bands, k·p interpolation between the k-points): 2.2 min on 4 vCPUs (Intel Xeon)."]}}